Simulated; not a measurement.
{"formula": "C8H12FeK2N12", "space_group": "R-3", "property": "band gap", "method": {"name": "HSE06, without phonons or spin–orbit coupling, but for the values that name the coupling", "program": "dft", "known_error": "In our tests on eight compounds of Cr, Fe, Co or Ni without moments, HSE06's gap was always wider than the measured one, by 0.5 to 2.3 eV, about as much as it lay above plain r²SCAN's."}, "notes": ["If this gap lies between the filled and the empty d levels of Fe, HSE06 may overstate it, since in pyrite it sets such levels over 1 eV farther apart than GW does (Zhang and Jiang, 2021, Front. Chem. 9, 747972).", "Coordinates of k are in the reciprocal axes of the conventional cell."], "values": {"band_gap_eV": 5.74, "gap_type": "direct", "valence_top_at": "zone-boundary point k = (0, 0.5, 1)", "conduction_bottom_at": "zone-boundary point k = (0, 0.5, 1)", "least_direct_gap_eV": 5.74, "band_gap_with_spin_orbit_eV": 5.72}, "structure": {"cell": {"a": 8.243, "c": 20.991}, "sites": [["K", "6c", 0, 0, 0.1787], ["Fe", "3a", 0, 0, 0], ["C", "6c", 0, 0, 0.4119], ["C", "18f", 0.0711, 0.2125, 0.9484], ["N", "18f", 0.0083, 0.5616, 0.4183], ["N", "18f", 0.0316, 0.1749, 0.4127], ["H", "18f", 0.0501, 0.5492, 0.0782], ["H", "18f", 0.0741, 0.8, 0.5956]], "relaxed_in": "r²SCAN+rVV10", "starting_structure": "a calculated one from the Materials Cloud three-dimensional crystals database, as copied in the data set Massive Atomic Diversity"}, "ground_state": {"method": "r²SCAN+rVV10", "program": "dft", "energy_above_hull_meV_per_atom": 56, "band_gap_eV": 4.5, "magnetic_order": "none"}, "notes_on_the_results": {"notes": ["The gap with spin–orbit coupling is HSE06's, less the 0.02 eV that the coupling takes from the gap in r²SCAN on this structure."]}, "run_times": {"this_property": ["HSE06 single point with band energies (35 atoms, 16 k-points, bands at 2 k-points): 17 s on 16 vCPUs (AMD EPYC).", "r²SCAN single point (35 atoms, 3×3×3 k-mesh): 9 s on 4 vCPUs (AMD EPYC).", "r²SCAN single point (35 atoms, 98 k-points): 9 s on 16 vCPUs (AMD EPYC).", "r²SCAN single point with band energies, 3 runs (35 atoms, 3×3×3 k-mesh): from 6 s (bands at 15 k-points) to 8 s (bands at 45 k-points) on 16 vCPUs (AMD EPYC), summing to 21 s.", "r²SCAN+SOC single point with band energies (35 atoms, 3×3×3 k-mesh, with a search for the band edges over many further k-points): 15 s on 16 vCPUs (AMD EPYC).", "Together these used 17 vCPU-minutes.", "Of these, the runs added for a study of the band edges with spin–orbit coupling (methods run: r²SCAN, r²SCAN+SOC) used 13 vCPU-minutes.", "A calculation may also rest on runs that weren't added for it."]}}